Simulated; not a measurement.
{"material": "A free film of rutile (P4₂/mnm) TiO2 with (001) faces, 12 layers of cations thick, at its crystal's own lattice, bare", "series": ["A free film of rutile (P4₂/mnm) TiO2 with (001) faces, at its crystal's own lattice, bare. What changes is the thickness."], "method": "Plane-wave PAW DFT in VASP 6.6.1, with static nuclei and a 600 eV cutoff, on a neutral periodic film of Ti12O24 with 14 Å of vacuum and a dipole correction. It was cut from the crystal's r²SCAN+rVV10 structure (indexed on a cell of 4.584, 4.584 and 2.951 Å at 90.0°, 90.0° and 90.0°), with a face of 4.584 × 4.584 Å at 90.0°. Energies are on a 2×2 k-mesh that is shifted off Γ. Levels are on a 4×4 one with Γ, which can miss a band's edge, and so are HSE06's energies, as differences from r²SCAN+rVV10's. One-shot HSE06 is HSE06's energy and levels on r²SCAN+rVV10's orbitals, without self-consistency. There is no vibrational energy, substrate or electrode. The learned potential PET-MAD, with an electrostatic term of ours, relaxed 138 arrangements of a face on 1 cut between the layers of cations, with the inside held, and then 10 whole films. With its steps, r²SCAN+rVV10 relaxed 1 structure. No larger cell was searched, and no other phase unless the film fell into it. Every atom was free, with no symmetry. The other functionals' values are single points on that structure and on its crystal's. Quantum ESPRESSO's are from its version 7.5, on PseudoDojo's norm-conserving files at 90 Ry. By our own marks, a film keeps its phase if at most a twentieth of its middle layers' bonds break, as few are new, and as vectors they lie within 0.35 Å of the crystal's on average. A bond that moves by over 1.2 Å counts as broken.", "known_errors": ["r²SCAN+rVV10's bare surface energies, as means over Wulff shapes, against 17 measured on oxides, nearly all by calorimetry on powders: 28% off on average (our mark is 25%), and 7 are too large in size; the changes between them are 79% off (mark 50%), and 37 of 49 go the right way. This missed our marks. The measurements disagree too: monoclinic ZrO2 has 3.45 J/m² by its heat of solution (Radha et al., 2009), and 1.93 by that of adsorbing water (Drazin and Castro, 2015).", "r²SCAN+rVV10's shifts of the outer atoms, against 18 from diffraction on TiO2, Al2O3, MgO and ZnO: 64% off on average (our mark is 40%), and 12 are too large in size; 16 of 18 have the right sign. This missed our marks.", "The crystals' ionisation energies in HSE06, one-shot or self-consistent, against 9 from photoemission on oxides and GaN: 7% off on average (our mark is 10%), and 3 are too large in size; the changes between them are 71% off (mark 50%), and 24 of 27 go the right way. This missed our marks.", "A search with twice the effort, from another seed, found a lower form, by over 0.02 J/m², in 0 of 40 bare films that keep their phase. The largest gain was 0.00 J/m², or 0% of their mean surface energy.", "The records give the forms so found, but a film with no such start may have missed as much.", "In PBEsol, Quantum ESPRESSO's energies for each area differ from VASP's by 1.1% on average, in 82 of our bare films.", "On average over the 83 of our bare TiO2 films that had both, one-shot HSE06 differs from self-consistent HSE06 by 1.2% in the energy for each area, -0.04 eV (-0.4%) in the ionisation energy and +0.40 eV (+10.1%) in the gap.", "All these functionals put the anatase, brookite and α-PbO₂-type crystals under rutile, but calorimetry has the first two 27 and 7 meV per cation over it (Ranade et al., 2002), so comparisons of TiO2's phases are biased against rutile."], "thickness_at_the_crystal's_density_nm": 1.77, "r²SCAN+rVV10_phase": "Of the 36 bonds that its middle has as cut, it has broken 0, and it has made 0 new. As vectors they lie 0.17 Å from the crystal's. The coordination there is 5.6. So it keeps its phase.", "energies": {"about": "The film's energy over that of its crystal, for the area of its two faces, so it's their mean.", "surface_energy_J_per_m2": {"r²SCAN+rVV10": 1.691, "r²SCAN": 1.454, "PBEsol": 1.331, "LDA": 1.609, "one-shot HSE06": 1.333, "PBEsol in Quantum ESPRESSO": 1.365, "spread_as_percent_of_the_main_value": 21}, "the_compound's_usual_phase": "rutile (P4₂/mnm)", "the_film's_energy_over_that_phase's_crystal_meV_per_cation": {"r²SCAN+rVV10": 369.5, "r²SCAN": 317.9, "PBEsol": 290.9, "LDA": 351.6, "one-shot HSE06": 291.4}}, "r²SCAN+rVV10_stress": {"about": "The film's stress beyond its crystal's, as the mean of its two faces. It's positive where a face would shrink, and x is along the cell's first axis.", "surface_stress_N_per_m": {"xx": 1.05, "yy": 1.05, "xy": -0.01}}, "levels_eV": {"the_top's_vacuum_over_the_bottom's": {"r²SCAN+rVV10": 0.01, "r²SCAN": 0.01, "PBEsol": 0.02, "LDA": 0.01}, "about_the_edges": "Against the vacuum beside each face. The film's own edges are its last filled and first empty levels, wherever in the film they lie. The crystal's edges are those of the bulk, placed by the mean potential at the middle layers' cations, so they leave out surface states and confinement.", "the_film's_own_edges": {"r²SCAN+rVV10": {"top": {"ionisation_energy": 6.19, "electron_affinity": 3.7}, "bottom": {"ionisation_energy": 6.22, "electron_affinity": 3.73}, "gap": 2.49}, "one-shot HSE06": {"top": {"ionisation_energy": 6.88, "electron_affinity": 2.83}, "bottom": {"ionisation_energy": 6.9, "electron_affinity": 2.86}, "gap": 4.05}}, "the_crystal's_edges": {"r²SCAN+rVV10": {"top": {"ionisation_energy": 5.95, "electron_affinity": 3.74}, "bottom": {"ionisation_energy": 5.98, "electron_affinity": 3.77}, "gap": 2.21}, "one-shot HSE06": {"top": {"ionisation_energy": 6.63, "electron_affinity": 2.82}, "bottom": {"ionisation_energy": 6.66, "electron_affinity": 2.85}, "gap": 3.81}}}, "r²SCAN+rVV10_structure": {"about": "Coordinations are Hoppe's effective ones, with their weighted bond lengths. An anion's charge is Bader's, with its hydrogens'. A face's anions are those down to 1.2 Å under its outer layer of cations.", "space_group_within_0.05_A": "P-42_1m", "its_cut_leaves_two_like_faces": true, "the_crystal": {"coordination": 6.0, "bond_A": 1.954, "bader_charge_e": 2.37, "anions": ["4 O on 3 cations at 1.95 Å, -1.18 e"]}, "layers_of_cations_from_the_top": {"coordination": [3.9, 4.9, 5.3, 5.5, 5.6, 5.6, 5.6, 5.6, 5.5, 5.3, 4.9, 3.9], "bond_A": [1.82, 1.927, 1.922, 1.939, 1.937, 1.942, 1.942, 1.938, 1.939, 1.922, 1.928, 1.82], "bader_charge_e": [2.22, 2.32, 2.32, 2.35, 2.35, 2.35, 2.35, 2.35, 2.35, 2.32, 2.32, 2.22]}, "spacings_between_them_A": [0.825, 2.041, 1.078, 1.841, 1.169, 1.791, 1.169, 1.841, 1.078, 2.04, 0.826], "their_changes_from_the_crystal's_percent": [-44.1, 38.3, -26.9, 24.8, -20.8, 21.4, -20.8, 24.8, -26.9, 38.3, -44.0], "each_face's_anions_and_any_foreign_ones_inside": {"top": ["2 O on 2 cations at 1.86 Å, -1.14 e"], "bottom": ["2 O on 2 cations at 1.86 Å, -1.13 e"]}, "cell_A": [[4.584, 0.0, 0.0], [0.0, 4.584, 0.0], [0.0, 0.0, 30.4]], "fractional_positions": {"O": "0.2141 0.7877 0.7705; 0.7853 0.2167 0.7705; 0.7009 0.7035 0.7187; 0.2984 0.3010 0.7187; 0.1982 0.8035 0.6721; 0.8008 0.2010 0.6721; 0.3019 0.3046 0.6213; 0.6970 0.6998 0.6212; 0.8022 0.1995 0.5738; 0.1967 0.8049 0.5738; 0.6963 0.6991 0.5239; 0.3025 0.3052 0.5238; 0.1960 0.8050 0.4762; 0.8021 0.1990 0.4762; 0.3018 0.3046 0.4262; 0.6961 0.6990 0.4262; 0.8014 0.1996 0.3788; 0.1966 0.8043 0.3788; 0.6976 0.7006 0.3280; 0.3003 0.3033 0.3280; 0.7976 0.2031 0.2813; 0.2001 0.8006 0.2813; 0.7131 0.7161 0.2295; 0.2845 0.2875 0.2295", "Ti": "0.4997 0.5022 0.7582; 0.9997 0.0021 0.7311; 0.4994 0.5021 0.6640; 0.9995 0.0023 0.6285; 0.4998 0.5024 0.5679; 0.9994 0.0021 0.5295; 0.4984 0.5013 0.4706; 0.9985 0.0014 0.4321; 0.4993 0.5023 0.3716; 0.9994 0.0023 0.3361; 0.4987 0.5017 0.2690; 0.9988 0.0018 0.2418"}}, "run_times": ["a search of the faces with the learned potential PET-MAD, 2 runs (36 atoms): 116 to 186 s each on 16 vCPUs (AMD EPYC, Intel Xeon).", "a film's PBEsol single point in Quantum ESPRESSO (36 atoms): 329 s on 16 vCPUs (Intel Xeon).", "a crystal's PBEsol single point in Quantum ESPRESSO (6 atoms): 32 s on 8 vCPUs (AMD EPYC)."]}